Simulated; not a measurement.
{"formula": "Y3ZnGa3", "space_group": "C2/m", "property": "plasma frequency and Fermi velocity", "method": {"name": "r²SCAN", "program": "The DFT code and BoltzTraP2 26.3.1", "known_error": "In our tests on 28 metals, its plasma frequencies missed the measured ones by 13% in the median and were mostly too high, most of all in the magnets Fe and FeSn, at 1.7 and 2.6 times the measured."}, "notes": ["BoltzTraP2 interpolated the bands from 4591 irreducible k-points. The sums over the Fermi surface are at 300 K, without spin–orbit coupling. The plasma frequency is Drude's, unscreened. All electrons are taken to have one mean free path λ, which isn't calculated. Correlations that make electrons heavier are left out.", "These are the figures of the magnetic order that is given, and can change much with that order."], "caution": "The crystal's structure or ground state is in some doubt; see the notes after the results.", "structure": {"cell": {"a": 10.723, "b": 4.344, "c": 14.166, "beta": 110.52}, "sites": [["Y", "4i", 0.038, 0, 0.3812], ["Y", "4i", 0.1021, 0, 0.9213], ["Y", "4i", 0.2435, 0, 0.2228], ["Zn", "4i", 0.2531, 0, 0.6059], ["Ga", "4i", 0.3706, 0, 0.4554], ["Ga", "4i", 0.3894, 0, 0.9252], ["Ga", "4i", 0.463, 0, 0.7677]], "relaxed_in": "r²SCAN", "starting_structure": "a calculated one from the Alexandria database"}, "values": {"plasma_frequency_eV": 2.48, "rms_fermi_velocity_1e5_m_per_s": 3.55, "resistivity_times_mean_free_path_1e-16_ohm_m2": 30.3, "lowest_plasma_frequency_eV": 2.13, "highest_plasma_frequency_eV": 2.8, "resistivity_times_mean_free_path_along_best_axis_1e-16_ohm_m2": 24.4, "resistivity_times_mean_free_path_along_worst_axis_1e-16_ohm_m2": 39.4, "spin_polarisation_of_current_percent": 22}, "ground_state": {"method": "r²SCAN", "program": "dft", "energy_above_hull_meV_per_atom": 18, "magnetic_order": "ferromagnetic"}, "notes_on_the_results": {"notes": ["The plasma frequency is 2.80 eV along b, 2.46 at 18° from a and 2.13 at 18° from the normal to the ab plane, with a root mean square of 2.48.", "The resistivity times λ is 24.4 × 10⁻¹⁶ Ω m² along b, 30.6 at 20° from [10−1] and 39.4 at 3° from [101], with a harmonic mean of 30.3.", "The mean plasma frequency is 1.94 eV for the majority spin and 1.54 eV for the minority spin, which add in squares. In these sums the two spins have 0.26 and 0.15 states per eV and atom, with root-mean-square velocities of 3.47 and 3.69 × 10⁵ m/s. With one relaxation time, the current's spin polarisation is 22%, in favour of the majority spin.", "The remaining notes are on the crystal's structure and ground state.", "DFT often gives a metal weak moments that the real one lacks, so this one's may not be real."]}, "run_times": {"this_property": ["r²SCAN single point with band energies, 14 runs (14 atoms, 288 k-points, spin-polarised): from 33 s (bands at 82 k-points) to 2.1 min (bands at 918 k-points) on 16 vCPUs, summing to 20 min.", "BoltzTraP2, band interpolation and Boltzmann transport, 4 runs (14 atoms, 19 bands): from 3 s (82 irreducible k-points) to 11 s (1,504 irreducible k-points) on 4 vCPUs (AMD EPYC), summing to 21 s.", "BoltzTraP2, band interpolation and Boltzmann transport (14 atoms, 19 bands, 4,591 irreducible k-points): 60 s on 32 vCPUs (AMD EPYC).", "Together these used 6.0 vCPU-hours."]}}